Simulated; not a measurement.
{"formula": "Ag2CdSnSeS3", "space_group": "Cm", "property": "piezoelectric response", "method": {"name": "r²SCAN+rVV10, from the Berry phases and stresses of strained cells, the Born charges and the vibrations at Γ, at 0 K, with the response to a field in r²SCAN", "program": "dft", "known_error": "In our tests of r²SCAN on three crystals like wurtzite, d₃₃ was 2 to 20% from the measured one, and a soft crystal's coefficients, or those whose electrons' and atoms' parts largely cancel, can be much further off."}, "notes": ["The coefficients are the independent ones of one domain, in Voigt's notation, with x along a and y in the plane of a and b. e is for a held strain, and d for a free crystal.", "The values leave out spin–orbit coupling.", "The remaining notes are on the crystal's structure and ground state.", "r²SCAN+rVV10 puts Cu's and Ag's filled d levels too high, so such a compound's gap is typically 0.6 to 1.1 eV too narrow, and can close."], "structure": {"cell": {"a": 8.213, "b": 8.09, "c": 7.253, "beta": 124.15}, "sites": [["Ag", "4b", 0, 0.2294, 0], ["Cd", "2a", 0.4847, 0, 0.4809], ["Sn", "2a", 0.9853, 0, 0.4857], ["Se", "2a", 0.3577, 0, 0.7452], ["S", "2a", 0.8602, 0, 0.718], ["S", "4b", 0.3681, 0.2611, 0.2418]], "relaxed_in": "r²SCAN+rVV10", "starting_structure": "a calculated one from the Open Quantum Materials Database"}, "values": {"largest_longitudinal_e_C_per_m2": 0.38, "largest_longitudinal_d_pC_per_N": 11.1, "largest_shear_d_pC_per_N": 21.1, "size_of_hydrostatic_d_pC_per_N": 0.8, "largest_longitudinal_g_mV_m_per_N": 112, "largest_thickness_coupling_k2_percent": 1.8, "largest_shear_thickness_coupling_k2_percent": 6.4, "largest_clamped_film_e31f_C_per_m2": 0.41, "largest_harvesting_figure_GPa": 1.8, "e_C_per_m2": {"e11": 0.04, "e12": 0.06, "e13": 0.03, "e15": 0.31, "e24": -0.32, "e26": -0.02, "e31": 0.28, "e32": -0.31, "e33": -0.02, "e35": 0.01}, "d_pC_per_N": {"d11": 0.7, "d12": 0.6, "d13": -0.9, "d15": 21.1, "d24": -17.6, "d26": -2.8, "d31": 6.6, "d32": -7.1, "d33": -0.3, "d35": 1.5}, "elastic_constants_GPa": {"C11": 84.7, "C12": 38.4, "C13": 53.9, "C22": 78.2, "C23": 50.6, "C33": 71.1, "C44": 18.1, "C55": 14.8, "C66": 6.1, "C15": 0.6, "C25": 1.6, "C35": 1.5, "C46": 0.1}}, "ground_state": {"method": "r²SCAN+rVV10", "program": "dft", "energy_above_hull_meV_per_atom": 23, "magnetic_order": "none"}, "notes_on_the_results": {"notes": ["The longitudinal e is largest in size along (x, y, z) = (0.82, 0.00, 0.57), at +0.38 C/m². Of that, −0.62 comes from the electrons with the atoms held, and +1.00 from the atoms' shifts.", "A plate's most nearly longitudinal thickness vibration has a coupling k² of up to 1.8%, with the plate's normal along (x, y, z) = (0.81, 0.00, 0.58). Along it, the static permittivity with the cell held is 10.5, and the stiffness against stretching is 84 GPa. A shear thickness vibration's k² is up to 6.4%, with the normal along a.", "In a film that its substrate holds in the plane, the transverse coefficient e₃₁,f, which is the charge on its faces for a stretch in the plane, is up to 0.41 C/m² in size, with the film's normal along (x, y, z) = (−0.83, 0.00, 0.56). The harvesting figure e₃₁,f²/ε is up to 1.8 GPa, with the normal along (x, y, z) = (−0.83, 0.00, 0.56), where the film's relative permittivity is 10.6.", "In size, the largest longitudinal d is 11.1 pC/N, along (x, y, z) = (0.82, 0.00, 0.57). The largest voltage coefficient g of a plate with electrodes on its faces, which is d over the free crystal's permittivity, both along its normal, is 112 mV m/N, along (x, y, z) = (0.81, 0.00, 0.59). The largest shear coefficient of any cut is 21.1 pC/N in size, with the field along a, and the shear in a plane that contains the field. The hydrostatic coefficient, which is the polarisation that an equal pressure on all sides gives, is 0.8 pC/N in size."]}, "run_times": {"this_property": ["r²SCAN+rVV10 finite-difference Γ-point phonons with their ground state (8 atoms, 180 k-points): 14 min on 16 vCPUs (Intel Xeon).", "r²SCAN DFPT permittivity and Born charges with their ground state (8 atoms, 180 k-points, 1,568-point k-mesh for the field's response in a reduced basis): 14 min on 16 vCPUs (Intel Xeon).", "r²SCAN+rVV10 single point with Berry-phase polarisation, 9 runs (8 atoms, 8×8×8 k-mesh): 32 s to 1.8 min each on 16 vCPUs, summing to 10 min.", "Together these used 10 vCPU-hours."]}}